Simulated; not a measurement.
{"formula": "NiCu2", "space_group": "Cmcm", "property": "Bader charges", "method": {"name": "r²SCAN, with Bader's analysis of the density", "program": "our DFT code", "known_error": "In our tests on over 100 crystals, our DFT code's and VASP's mean charges of an element differed by 0.01 e in the median, and by about 0.3 e at most, in perchlorates, where our DFT code's match a calculation with all the electrons."}, "notes": ["A Bader charge is not an oxidation state: in a salt it's usually smaller, and in an alloy it also counts how the atoms share the space.", "Our own script averages the atoms' charges, and gives any maximum of the density on a bond between two like atoms of a non-metal or metalloid to those atoms.", "Electrons between the atoms, as in an electride, count as an atom's unless the density has a maximum there."], "caution": "The crystal's structure or ground state is in some doubt; see the notes after the results.", "values": {"mean_charges_e": {"Ni": -0.05, "Cu": 0.03}, "mean_basin_volumes_Å3": {"Ni": 11.2, "Cu": 11.0}}, "structure": {"cell": {"a": 7.477, "b": 4.327, "c": 4.102}, "sites": [["Ni", "4c", 0, 0.1606, 0.25], ["Cu", "8g", 0.1652, 0.6661, 0.25]], "relaxed_in": "r²SCAN", "starting_structure": "a calculated one from the Alexandria database"}, "ground_state": {"method": "r²SCAN", "program": "our DFT code", "energy_above_hull_meV_per_atom": 47, "magnetic_order": "none"}, "notes_on_the_results": {"notes": ["The remaining notes are on the crystal's structure and ground state.", "Another structure of this formula, one from Alexandria in space group P-3m1, lies 26 meV per atom below the crystal."]}, "run_times": {"this_property": ["Our DFT code, r²SCAN single point with Bader charges (6 atoms, 1,440 k-points): 42 s on 4 vCPUs (Intel Xeon)."]}}